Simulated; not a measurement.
{"formula": "Sc5MgRh6", "space_group": "Immm", "property": "electric field gradients and quadrupole couplings", "method": {"name": "r²SCAN", "program": "dft", "known_error": "In our tests on 74 crystals, 83 quadrupole couplings of various elements lay typically 10% from the measured ones, and within 25% four times in five, though small ones can be far off."}, "caution": "Some of these results are doubtful; see the notes after them.", "structure": {"cell": {"a": 4.507, "b": 6.391, "c": 13.501}, "sites": [["Sc", "2a", 0, 0, 0], ["Sc", "4i", 0, 0, 0.3393], ["Sc", "4j", 0.5, 0, 0.1684], ["Mg", "2d", 0.5, 0, 0.5], ["Rh", "4h", 0, 0.2547, 0.5], ["Rh", "8l", 0, 0.2482, 0.1676]], "relaxed_in": "r²SCAN", "starting_structure": "a calculated one from the Alexandria database"}, "values": {"sites": null}, "ground_state": {"method": "r²SCAN", "program": "dft", "energy_above_hull_meV_per_atom": 0, "magnetic_order": "none"}, "notes_on_the_results": {"notes": ["The gradients are for atoms at rest. Vzz is the tensor's principal value of largest size, in 10²¹ V/m², and η its asymmetry. C_Q is the size of eQVzz/h, for ⁴⁵Sc, which has spin 7/2 and Q = −220 mb (Stone, IAEA, INDC(NDS)-0833, 2021). A site's number counts its element's sites in the structure's order. None is given as a value, since a gradient at Sc didn't settle.", "At Sc1, Vzz = −0.76 along a and η = 0.83, so ⁴⁵Sc has C_Q = 4.04 MHz and its highest NQR line at 0.801 MHz. A coarser mesh of k-points changes it by 12%.", "The gradient at Sc2 didn't settle, since its Vzz of about +0.27 changes by 0.11 on a coarser mesh of k-points.", "The gradient at Sc3 didn't settle, since its Vzz of about +0.12 changes by 0.11 on a coarser mesh of k-points.", "Vzz at other sites: Mg −0.04, Rh1 +3.40, Rh2 −3.11.", "At another element's site that isn't called unsure, a coarser mesh of k-points may change the gradient by up to a quarter, or by 0.04 × 10²¹ V/m² where it is small."]}, "run_times": {"this_property": ["r²SCAN single point with electric field gradients, 2 runs (12 atoms): 8 s (480 k-points) and 17 s (960 k-points) on 16 vCPUs (AMD EPYC)."]}}